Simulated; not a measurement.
{"formula": "LaCoZnGa2", "space_group": "P4/mmm", "property": "magnetic moments under pressure", "method": {"name": "r²SCAN, from cells of slightly less and more volume with the shape and atoms relaxed, at 0 K", "program": "dft", "known_error": "In our tests of r²SCAN on three strongly magnetic metals, the net moment's fall with pressure was within 12% of the measured one in two of them, but three times too small in YFe₂, and in 29 crystals whose d ln m/d ln V was 1 or more, another meta-GGA found no magnetic order in half, and typically differed by a factor of two in the rest."}, "notes": ["The remaining notes are on the crystal's structure and ground state.", "r²SCAN puts the magnetic metals Cr, Fe and Co too low in energy beside many of their compounds, so one that has been made can seem unstable, most of all where that element is among its competing phases."], "caution": "The crystal's structure or ground state is in some doubt; see the notes after the results.", "structure": {"cell": {"a": 4.554, "c": 4.626}, "sites": [["La", "1a", 0, 0, 0], ["Co", "1d", 0.5, 0.5, 0.5], ["Zn", "1c", 0.5, 0.5, 0], ["Ga", "2e", 0, 0.5, 0.5]], "relaxed_in": "r²SCAN", "starting_structure": "a calculated one from the Alexandria database"}, "values": {"log_moment_slope_with_log_volume": 2.68, "hydrostatic_bulk_modulus_GPa": 87.8}, "ground_state": {"method": "r²SCAN", "program": "dft", "energy_above_hull_meV_per_atom": 127, "magnetic_order": "antiferromagnetic"}, "notes_on_the_results": {"notes": ["With 2% less and more volume (steps of 0.02 in ln V), and the shape and atoms relaxed, in the same magnetic order, the pressure changes by +1.83 and −1.68 GPa, which is a bulk modulus of 87.8 GPa. Each 1% of volume changes a by 0.33% and c by 0.34%.", "The integral of the spin density's size, which is 0.29 μB per atom, changes by −5.68% when squeezed and by +5.04% when stretched, so d ln m/d ln V is 2.68.", "The remaining notes are on the crystal's structure and ground state.", "Only some starts reach its moments, and DFT often gives such a metal moments that the real one lacks, so this one's may not be real."]}, "run_times": {"this_property": ["r²SCAN relaxation in a fixed cell, 5 runs (10 atoms, 486 k-points, spin-polarised, 1 step): 10 to 30 s each on 16 vCPUs, summing to 99 s."]}}